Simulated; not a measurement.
{"material": "amorphous SiO₂/largely crystalline HfO₂ with an oxide layer of 75% Y and 25% Eu", "family": "dipole layers between amorphous silica and largely crystalline hafnia", "design": {"dopant": "Y", "codopant": "Eu", "share": 25}, "added_cations_1e14_per_cm2": {"Eu": 1.81, "Y": 5.44}, "method": "Learned potentials made this structure. NEP89 quenched the two films, and PET-MAD relaxed them, and then, with every mass set to 25 u, melted the middle of the stack at 5000 K, held it at 3200 K for 4.5 ps, cooled it to 1400 K in 9 ps and then to 100 K, and relaxed it. r²SCAN in VASP at 420 eV (PAW, Γ point, dipole correction) then relaxed it for up to 12 steps, towards 0.12 eV/Å. Atoms tagged 0 stayed where the potentials put them, and those tagged 2 moved as one body. A threshold shift is the vacuum step of a blank, which is the same stack with a layer of HfO₂, less this stack's. The learned potential is poor for open 4f shells, so it melted Y in place of Eu, and only the DFT relaxation tells the two apart. There Eu is trivalent, with its 4f electrons held in the core, so their levels are left out of the gap. Our DFT code has no PAW file of Eu, Gd or Yb with 4f in the core, so VASP calculated these cells. The undoped ones are our DFT code's.", "check_against_measurements": "This method missed its check: for six elements, differences between mean shifts were 0.32 V off, where 0.25 was allowed and predicting no change gives 0.44. That supports a large change's direction, and not its size. The other quantities are unchecked. No measured shift was compared for Eu. Measured with Y alone, in other stacks: −0.14 V for 0.1 nm of its oxide, and −0.22 V for 0.7 nm (Zheng et al., IEEE Transactions on Electron Devices, 2022).", "limits": "There is no silicon channel, gate metal or fixed charge, and the layer was put at the interface by hand. The potentials have no explicit long-range electrostatics. PET-MAD's energies favour large dipoles more than r²SCAN's do, so it probably exaggerates differences between layers. The slab's free faces can set its gap. The melt's height is fixed by an assumed volume for each oxide, which the added thickness mostly repeats.", "note": "This is one small glass. Its step scatters from glass to glass by 0.6 to 1.2 V, depending on the layer, so only the mean of many is a prediction. A state's shares are of its weight inside VASP's PAW spheres, and another division would give other shares.", "zero_of_the_shifts": "The blank only adds HfO₂ to HfO₂, which should shift nothing, yet its vacuum step lies 0.26 ± 0.05 V from that of the stack with no layer, for an unknown cause. So the zero of these shifts is unsure by about that much, and those from the blank were mostly more negative than the measured ones.", "threshold_shift_of_all_cells_V": {"mean": -0.601, "standard_error": 0.073, "cells": 128, "mean_from_the_stack_with_no_layer": -0.336}, "r2SCAN": {"vacuum_step_hafnia_less_silica_eV": -2.511, "slab_gap_eV": 3.379, "highest_filled_state_shares": {"Si": 0.01, "O": 0.95, "Hf": 0.0, "Y": 0.03, "Eu": 0.01}, "lowest_empty_state_shares": {"Si": 0.0, "O": 0.15, "Hf": 0.85, "Y": 0.0, "Eu": 0.0}, "threshold_shift_V": 1.038, "largest_force_left_eV_per_angstrom": 0.333, "dopants": {"Eu": {"effective_coordination_number": 5.18, "oxygen_bond_angstrom": 2.274, "share_of_its_oxygens_on_Si": 0.58, "share_of_its_oxygens_on_Hf": 0.42}, "Y": {"effective_coordination_number": 5.02, "oxygen_bond_angstrom": 2.263, "share_of_its_oxygens_on_Si": 0.65, "share_of_its_oxygens_on_Hf": 0.46}}, "Si_O_Si_bridges": 40, "oxygens_on_one_Si": 17, "O_O_bonds": 0}, "structure_from_the_learned_potentials": {"cell_angstrom": [10.5, 10.5, 29.0], "elements": "Si Si O O O O O Si O O Si O O O Si O O O Si O O Si Si O O O O Si O O O O Si O Si O Si O Si O O O O O Si O Si Si Si O O Si Si O O O O O O Si O O O O O Si O Si Si O Si O O O O Hf O Hf Hf Hf O O O O O O Hf Hf Hf O O O Hf Hf Hf O O O O O Hf O O O O Hf Hf O O Hf O Hf O O O Hf Hf O O O Hf Hf O O Hf O Hf Hf O Hf O Hf O O O O O O O O O O O O Y Y O O Eu O Y O O O O O Eu O O Y Y O Y O", "tags": "00011101010000001100100100011011000111101101111110000000010110110001011022212212211211211212211211212222111122221212121212111122212211111111222211111111111111111111", "positions_angstrom": [[7.484, 8.54, 6.124], [7.099, 0.85, 6.112], [1.597, 6.34, 5.781], [6.501, 1.923, 14.715], [7.024, 6.111, 12.065], [7.093, 9.555, 20.132], [4.735, 9.194, 8.79], [2.23, 7.478, 11.121], [6.748, 2.186, 5.246], [10.077, 1.842, 11.169], [2.865, 2.581, 6.249], [6.34, 3.605, 7.356], [8.898, 7.745, 6.17], [1.711, 3.65, 5.812], [1.023, 4.974, 6.423], [5.766, 0.5, 7.012], [8.971, 6.254, 10.477], [8.794, 9.338, 16.347], [5.43, 6.338, 5.887], [4.28, 2.982, 5.609], [5.232, 0.303, 12.034], [6.027, 9.98, 8.262], [9.657, 0.68, 7.942], [7.839, 0.684, 11.564], [5.428, 6.012, 7.502], [2.886, 7.628, 7.738], [1.308, 4.886, 8.025], [3.26, 3.874, 12.034], [1.435, 6.377, 10.235], [9.919, 5.189, 6.231], [6.495, 0.272, 9.564], [10.328, 4.356, 9.913], [6.574, 5.019, 8.139], [10.076, 2.051, 8.737], [5.82, 3.424, 5.816], [1.682, 2.47, 10.095], [6.499, 10.342, 11.145], [3.604, 6.909, 11.67], [7.835, 5.174, 10.991], [6.456, 7.503, 5.458], [3.81, 1.255, 10.165], [8.45, 3.949, 11.849], [7.07, 8.876, 7.672], [0.378, 8.203, 14.984], [3.754, 0.905, 11.785], [6.773, 4.777, 9.737], [9.299, 8.052, 15.36], [4.222, 7.784, 15.703], [9.286, 0.402, 10.888], [3.097, 2.569, 7.848], [2.08, 8.963, 5.652], [1.762, 10.338, 6.483], [2.645, 7.499, 6.134], [8.332, 1.097, 7.132], [2.472, 10.2, 7.926], [7.482, 9.965, 5.312], [10.321, 6.966, 8.182], [2.482, 8.745, 10.111], [4.007, 6.961, 5.444], [0.434, 5.737, 9.189], [1.224, 7.779, 12.398], [2.395, 1.121, 5.728], [9.342, 10.339, 9.323], [3.664, 3.86, 10.417], [0.201, 0.15, 6.812], [9.241, 6.435, 7.061], [7.943, 5.784, 7.752], [0.16, 2.811, 9.946], [3.154, 8.936, 8.66], [9.931, 9.7, 11.724], [3.151, 2.582, 9.488], [5.884, 4.93, 5.16], [5.713, 4.363, 21.824], [5.715, 7.863, 21.817], [8.24, 0.87, 22.018], [0.506, 8.034, 19.678], [8.237, 7.868, 22.015], [4.456, 0.863, 23.401], [5.642, 7.82, 19.732], [9.706, 4.366, 23.413], [2.986, 7.86, 22.008], [4.343, 1.377, 18.465], [6.79, 6.104, 20.24], [0.466, 0.876, 21.82], [6.6, 4.39, 18.034], [1.716, 9.73, 20.193], [4.458, 4.361, 23.407], [8.265, 9.138, 18.336], [5.891, 0.738, 19.573], [5.746, 2.615, 23.781], [4.344, 4.622, 12.99], [0.462, 4.363, 21.83], [9.706, 7.866, 23.402], [5.063, 3.216, 14.489], [8.079, 2.991, 18.356], [3.307, 2.609, 23.836], [8.948, 6.599, 16.155], [7.394, 0.891, 18.12], [0.498, 9.618, 23.764], [4.219, 6.637, 16.93], [1.874, 9.614, 22.297], [0.464, 7.862, 21.819], [2.99, 0.866, 22.011], [3.307, 9.611, 23.822], [1.75, 4.226, 12.544], [0.56, 0.944, 19.696], [5.504, 4.621, 19.698], [9.609, 2.414, 19.632], [8.556, 6.121, 23.835], [9.71, 0.867, 23.405], [5.717, 0.873, 21.822], [1.87, 2.613, 22.31], [9.354, 7.549, 18.798], [5.746, 9.614, 23.769], [1.308, 4.038, 17.916], [7.122, 6.116, 22.306], [0.339, 4.166, 19.719], [8.238, 4.366, 22.027], [8.951, 2.946, 16.563], [3.308, 6.116, 23.833], [2.679, 5.983, 18.077], [7.125, 9.618, 22.305], [3.658, 2.902, 15.902], [5.748, 7.686, 15.127], [2.967, 2.638, 17.695], [3.786, 4.193, 18.652], [4.455, 7.861, 23.396], [1.87, 6.11, 22.309], [8.559, 9.617, 23.833], [10.204, 4.934, 16.548], [0.496, 6.118, 23.781], [7.122, 2.617, 22.312], [4.269, 6.388, 19.594], [6.656, 7.923, 18.018], [6.616, 2.683, 20.069], [4.627, 9.549, 19.568], [9.316, 4.696, 18.507], [5.976, 4.832, 14.996], [1.688, 2.659, 20.205], [1.328, 6.01, 19.986], [8.558, 2.616, 23.84], [5.746, 6.115, 23.773], [0.498, 2.613, 23.784], [2.986, 4.362, 22.024], [8.301, 1.091, 15.444], [1.491, 6.281, 14.078], [8.496, 8.149, 13.99], [2.547, 0.081, 12.408], [8.548, 7.846, 11.857], [3.364, 7.19, 14.471], [0.81, 9.832, 13.377], [1.422, 5.959, 16.407], [3.744, 2.355, 12.614], [9.846, 9.923, 19.331], [1.626, 1.057, 17.965], [10.372, 4.691, 14.613], [3.042, 9.817, 18.132], [9.96, 1.219, 14.076], [6.702, 8.782, 11.387], [6.645, 6.171, 16.482], [10.076, 3.224, 13.027], [1.946, 7.882, 18.313], [5.213, 6.673, 13.054], [3.735, 9.198, 16.25]]}, "structure_after_r2SCAN": {"cell_angstrom": [10.5, 10.5, 29.0], "elements": "Si Si O O O O O Si O O Si O O O Si O O O Si O O Si Si O O O O Si O O O O Si O Si O Si O Si O O O O O Si O Si Si Si O O Si Si O O O O O O Si O O O O O Si O Si Si O Si O O O O Hf O Hf Hf Hf O O O O O O Hf Hf Hf O O O Hf Hf Hf O O O O O Hf O O O O Hf Hf O O Hf O Hf O O O Hf Hf O O O Hf Hf O O Hf O Hf Hf O Hf O Hf O O O O O O O O O O O O Y Y O O Eu O Y O O O O O Eu O O Y Y O Y O", "tags": "00011101010000001100100100011011000111101101111110000000010110110001011022212212211211211212211211212222111122221212121212111122212211111111222211111111111111111111", "positions_angstrom": [[7.484, 8.54, 6.124], [7.099, 0.85, 6.112], [1.597, 6.34, 5.781], [7.072, 2.178, 14.507], [7.428, 6.172, 11.858], [7.884, 10.023, 19.765], [4.735, 9.194, 8.79], [2.236, 7.509, 11.018], [6.748, 2.186, 5.246], [10.288, 1.788, 11.17], [2.865, 2.581, 6.249], [6.34, 3.605, 7.356], [8.898, 7.745, 6.17], [1.711, 3.65, 5.812], [1.023, 4.974, 6.423], [5.766, 0.5, 7.012], [9.282, 5.906, 10.18], [9.346, 9.641, 16.031], [5.43, 6.338, 5.887], [4.28, 2.982, 5.609], [5.457, 0.14, 12.028], [6.027, 9.98, 8.262], [9.657, 0.68, 7.942], [8.005, 0.68, 11.555], [5.428, 6.012, 7.502], [2.886, 7.628, 7.738], [1.308, 4.886, 8.025], [3.729, 4.014, 11.915], [1.396, 6.475, 10.16], [9.919, 5.189, 6.231], [6.627, 0.161, 9.57], [10.896, 4.167, 10.206], [6.574, 5.019, 8.139], [10.076, 2.051, 8.737], [5.82, 3.424, 5.816], [1.905, 2.028, 9.992], [6.744, 10.248, 11.138], [3.581, 6.875, 11.606], [8.017, 5.036, 10.869], [6.456, 7.503, 5.458], [4.245, 1.363, 10.118], [8.607, 3.868, 11.786], [7.07, 8.876, 7.672], [0.988, 8.626, 14.865], [4.159, 1.047, 11.739], [6.83, 4.719, 9.728], [9.951, 8.303, 15.185], [4.887, 8.244, 15.244], [9.441, 0.415, 10.879], [3.097, 2.569, 7.848], [2.08, 8.963, 5.652], [1.762, 10.338, 6.483], [2.645, 7.499, 6.134], [8.332, 1.097, 7.132], [2.472, 10.2, 7.926], [7.482, 9.965, 5.312], [10.321, 6.966, 8.182], [2.522, 8.826, 10.127], [4.007, 6.961, 5.444], [0.366, 5.669, 9.249], [1.255, 7.824, 12.296], [2.395, 1.121, 5.728], [9.427, 10.318, 9.325], [3.73, 3.889, 10.27], [0.201, 0.15, 6.812], [9.241, 6.435, 7.061], [7.943, 5.784, 7.752], [0.443, 2.619, 9.907], [3.154, 8.936, 8.66], [10.149, 9.755, 11.702], [3.325, 2.52, 9.444], [5.884, 4.93, 5.16], [6.487, 4.838, 21.44], [6.49, 8.339, 21.434], [9.015, 1.345, 21.634], [1.289, 8.499, 19.304], [9.012, 8.343, 21.631], [5.231, 1.338, 23.018], [6.398, 8.276, 19.358], [10.48, 4.841, 23.03], [3.761, 8.336, 21.625], [5.106, 1.896, 18.16], [7.525, 6.578, 19.887], [1.24, 1.352, 21.436], [7.348, 4.882, 17.708], [2.466, 10.187, 19.84], [5.232, 4.837, 23.023], [9.008, 9.502, 18.041], [6.649, 1.218, 19.201], [6.521, 3.091, 23.397], [4.869, 4.879, 12.705], [1.236, 4.839, 21.446], [10.481, 8.342, 23.018], [5.705, 3.511, 14.199], [8.82, 3.492, 18.082], [4.081, 3.084, 23.452], [9.692, 6.92, 16.095], [8.122, 1.372, 17.761], [1.272, 10.093, 23.38], [4.885, 7.122, 16.494], [2.649, 10.089, 21.913], [1.238, 8.338, 21.436], [3.765, 1.342, 21.627], [4.082, 10.087, 23.438], [2.269, 4.302, 12.549], [1.314, 1.397, 19.318], [6.234, 5.115, 19.316], [10.381, 2.857, 19.304], [9.331, 6.597, 23.451], [10.484, 1.343, 23.021], [6.491, 1.349, 21.438], [2.645, 3.089, 21.926], [10.037, 7.978, 18.69], [6.52, 10.09, 23.385], [2.013, 4.43, 17.58], [7.897, 6.591, 21.923], [1.107, 4.616, 19.368], [9.012, 4.842, 21.643], [9.64, 3.387, 16.286], [4.082, 6.592, 23.449], [3.408, 6.443, 17.657], [7.899, 10.093, 21.922], [4.296, 3.288, 15.58], [6.348, 7.981, 14.566], [3.689, 3.107, 17.392], [4.514, 4.704, 18.275], [5.229, 8.336, 23.013], [2.644, 6.586, 21.925], [9.333, 10.092, 23.449], [10.886, 5.252, 16.235], [1.271, 6.594, 23.397], [7.897, 3.093, 21.928], [5.03, 6.886, 19.164], [7.378, 8.331, 17.643], [7.387, 3.157, 19.725], [5.424, 10.025, 19.17], [10.06, 5.133, 18.227], [6.631, 5.062, 14.783], [2.469, 3.108, 19.84], [2.107, 6.474, 19.608], [9.333, 3.091, 23.457], [6.52, 6.59, 23.39], [1.273, 3.088, 23.4], [3.761, 4.838, 21.64], [8.832, 1.437, 15.331], [2.21, 6.418, 13.751], [9.081, 8.04, 13.867], [2.854, 0.399, 12.352], [9.129, 7.732, 11.727], [3.898, 7.73, 14.08], [1.127, 10.148, 13.246], [2.144, 6.262, 16.027], [4.37, 2.534, 12.476], [10.713, 10.376, 18.709], [2.381, 1.532, 17.613], [10.864, 5.073, 14.293], [3.811, 10.278, 17.69], [10.455, 1.519, 13.92], [7.029, 8.691, 11.414], [7.321, 6.608, 16.0], [10.516, 3.48, 12.788], [2.657, 8.325, 17.881], [5.594, 7.102, 12.54], [4.6, 9.711, 15.801]]}, "run_times": ["melt and quench of 2 cells with the learned potential PET-MAD, 64 runs (164 atoms): 2,312 to 5,777 s each on 4 vCPUs (AMD EPYC, Intel Xeon).", "r²SCAN relaxation in VASP, 128 runs (164 atoms): 1,114 to 4,416 s each on 16 vCPUs (AMD EPYC, Intel Xeon).", "HSE06 single point in VASP, 4 runs (164 atoms): 1,417 to 2,151 s each on 16 vCPUs (AMD EPYC)."]}